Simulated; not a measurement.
{"formula": "C14H17FO4", "space_group": "P-1", "property": "effective masses", "method": {"name": "r²SCAN+rVV10 without spin–orbit coupling or phonons, as the bare bands' conductivity masses, averaged over each edge's carriers at 300 K", "program": "The DFT code and BoltzTraP2 26.3.1"}, "notes": ["A carrier's mass is the harmonic mean over directions.", "The distance to the next band is the least at one k-point, among the states within 0.1 eV of the edge.", "A density-of-states mass gives the effective density of states at 300 K, and can lie under the conductivity mass where a band isn't parabolic.", "Values are capped at 50 mₑ. A heavier mass is only rough, and the interpolation's noise can make it far too light.", "Coordinates of k are in the reciprocal axes of the conventional cell.", "The remaining notes are on the crystal's structure and ground state.", "In a crystal of molecules, the gap in r²SCAN+rVV10 was typically 35 to 45% narrower than by G₀W₀ in our tests."], "caution": "Some of these results are doubtful; see the notes after them.", "values": {"electron_mass_mₑ": 5.2, "electron_masses_by_direction_mₑ": {"at 20° from b": 2.7, "at 21° from [1−10]": 5.0, "normal to the ab plane": "over 50"}, "electron_density_of_states_mass_mₑ": 4.7, "effective_density_of_conduction_states_at_300_K_per_cm3": 2.6e+20, "conduction_bottom_at": "zone-boundary point k = (0, 0.5, 0)", "distance_to_the_next_conduction_band_eV": 0.31, "hole_mass_mₑ": "over 50", "hole_masses_by_direction_mₑ": {"at 14° from a": 35, "at 18° from the normal to the ac plane": "over 50", "at 15° from the normal to the ab plane": "over 50"}, "hole_density_of_states_mass_mₑ": 18, "effective_density_of_valence_states_at_300_K_per_cm3": 1.9e+21, "valence_top_at": "zone-boundary point k = (0, 0.5, −0.5)", "distance_to_the_next_valence_band_eV": 0.0}, "structure": {"cell": {"a": 7.084, "b": 7.798, "c": 11.633, "alpha": 88.36, "beta": 77.19, "gamma": 73.85}, "sites": [["C", "2i", 0.038, 0.2279, 0.2914], ["C", "2i", 0.0387, 0.5884, 0.7127], ["C", "2i", 0.0752, 0.8763, 0.7373], ["C", "2i", 0.1574, 0.1681, 0.9877], ["C", "2i", 0.221, 0.5088, 0.7452], ["C", "2i", 0.2533, 0.8073, 0.7731], ["C", "2i", 0.2732, 0.2601, 0.5355], ["C", "2i", 0.2875, 0.2916, 0.9675], ["C", "2i", 0.302, 0.3088, 0.7456], ["C", "2i", 0.3221, 0.6219, 0.7802], ["C", "2i", 0.3907, 0.7347, 0.4339], ["C", "2i", 0.4132, 0.2199, 0.6216], ["C", "2i", 0.4265, 0.6255, 0.1679], ["C", "2i", 0.4262, 0.2604, 0.8408], ["H", "2i", 0.0466, 0.4972, 0.3091], ["H", "2i", 0.0925, 0.8645, 0.0271], ["H", "2i", 0.1808, 0.166, 0.3143], ["H", "2i", 0.1334, 0.2239, 0.5692], ["H", "2i", 0.1724, 0.2552, 0.7714], ["H", "2i", 0.1948, 0.4302, 0.9797], ["H", "2i", 0.2344, 0.4013, 0.5142], ["H", "2i", 0.2671, 0.8044, 0.3932], ["H", "2i", 0.3069, 0.6682, 0.2467], ["H", "2i", 0.3503, 0.1833, 0.4532], ["H", "2i", 0.3368, 0.8922, 0.7979], ["H", "2i", 0.3452, 0.7744, 0.5274], ["H", "2i", 0.3592, 0.6438, 0.091], ["H", "2i", 0.3838, 0.2647, 0.0313], ["H", "2i", 0.3833, 0.9545, 0.1174], ["H", "2i", 0.4095, 0.5909, 0.4281], ["H", "2i", 0.4495, 0.0761, 0.6354], ["O", "2i", 0.0207, 0.7684, 0.0363], ["O", "2i", 0.2158, 0.0133, 0.0198], ["O", "2i", 0.4617, 0.9207, 0.178], ["O", "2i", 0.4842, 0.5632, 0.8299], ["F", "2i", 0.0043, 0.0561, 0.7332]], "relaxed_in": "r²SCAN+rVV10", "starting_structure": "a measured one from the Crystallography Open Database"}, "ground_state": {"method": "r²SCAN+rVV10", "program": "dft", "energy_above_hull_meV_per_atom": 171, "magnetic_order": "none"}, "notes_on_the_results": {"notes": ["The conduction band comes within 0.02 eV of its bottom at the zone-boundary point k = (0, 0.5, −0.5) too.", "Electrons, whose edge lies at the zone-boundary point k = (0, 0.5, 0): 2.70 mₑ at 20° from b, 4.97 at 21° from [1−10] and 120 normal to the ab plane, with a harmonic mean of 5.17. Their band comes within 0.02 eV of that edge at the zone-boundary point k = (0, 0.5, −0.5), where the gap counts as direct. Their density-of-states mass, with all bands and valleys, is 4.71 mₑ. At the edge's own wavevector, the next band lies 0.47 eV higher. Among the states within 0.1 eV of the edge, that vertical distance falls to about 0.31 eV.", "Holes, whose edge lies at the zone-boundary point k = (0, 0.5, −0.5): 34.8 mₑ at 14° from a, 63 at 18° from the normal to the ac plane and 90 at 15° from the normal to the ab plane, with a harmonic mean of 54. Their density-of-states mass, with all bands and valleys, is 17.9 mₑ. At the edge's own wavevector, the next band lies 0.04 eV lower. Among the states within 0.1 eV of the edge, that vertical distance falls to zero.", "HSE06 puts a band edge in another valley, so the masses may differ from these.", "The remaining notes are on the crystal's structure and ground state.", "Its volume ends 7% smaller than in the measured structure from which it began. The calculation leaves out thermal and zero-point expansion."], "on_the_method": {"known_error": "We have no test on crystals of molecules or on bands as narrow as its electrons' and holes', whose masses depend strongly on the functional, and whose real carriers often hop as small polarons."}}, "run_times": {"this_property": ["r²SCAN+rVV10 single point with band energies, 5 runs (72 atoms, 18 k-points): from 11 s (bands at 1 k-point) to 86 s (bands at 320 k-points) on 16 vCPUs, summing to 3.7 min.", "BoltzTraP2, band interpolation and Boltzmann transport (72 atoms, 4 bands, 281 irreducible k-points): 2 s on 4 vCPUs (AMD EPYC).", "Together these used 59 vCPU-minutes."]}}